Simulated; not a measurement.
{"formula": "ErZrSb", "space_group": "I4/mmm", "property": "surface energy and work function", "of": {"face": "(0 0 1)", "termination": "Er, with Sb at 0.69 Å beneath it as cut"}, "method": {"name": "r²SCAN on a slab", "program": "our DFT code", "known_error": "In our r²SCAN tests, work functions were 0.2 eV too low on average and up to 0.7 (37 faces of 16 crystals), and five elements' mean surface energies within 21% of measurement; compounds' are untested."}, "notes": ["The surface stress is rough: in our test on one face of a metal, it went from 0.8 to 1.9 N/m with the mesh and the thickness.", "The cut breaks 22.1 Er–Er (3.87 Å) and 11.1 Er–Sb (3.12 Å) bonds per nm², for the two new faces together.", "The slab is bare and stoichiometric. A learned potential (PET-OMat) chose its cut and starting positions, from which r²SCAN relaxed it. A reconstruction may have been missed, and no other thickness was tried.", "The values leave out spin–orbit coupling.", "The remaining notes are on the crystal's structure and ground state.", "Er is calculated as trivalent, with its 4f electrons held in the core, so their moment and levels are left out. Its PAW file is pslibrary's, regenerated with an added f projector that was set by agreement with VASP.", "The ground state's values with spin–orbit coupling are our DFT code's without it, plus the changes that VASP finds in r²SCAN, since our DFT code can't add it with our PAW files that hold 4f electrons in the core."], "caution": "Some of these results are doubtful; see the notes after them.", "values": {"surface_energy_J_per_m2": 0.9, "work_function_eV": 2.53, "tensile_surface_stress_averaged_over_directions_N_per_m": -0.8, "outer_atoms_move_out_from_slab_middle_A": {"Er": -0.22}}, "structure": {"cell": {"a": 4.252, "c": 16.484}, "sites": [["Er", "4e", 0, 0, 0.1761], ["Zr", "4c", 0, 0.5, 0], ["Sb", "4e", 0, 0, 0.3655]], "relaxed_in": "r²SCAN", "starting_structure": "a calculated one from the Materials Project", "slab": {"atoms": 12, "thickness_A": 16.5, "surface_cell": {"a": 4.25, "b": 4.25, "gamma": 90.0}}}, "ground_state": {"method": "r²SCAN", "program": "our DFT code", "energy_above_hull_meV_per_atom": 0, "magnetic_order_without_4f_moments": "ferromagnetic", "kind_of_order_is_decided_in_this_method": false}, "notes_on_the_results": {"notes": ["Those differ slightly, which adds to the error of any difference between the runs, and can by itself fail a check.", "The slab loses the crystal's weak moments, of up to 0.05 μB, so its energy is counted from the crystal without them. A run of one of its faces passed through a lower state, so a slab with moments may be lower.", "The remaining notes are on the crystal's structure and ground state.", "The magnetic order is undecided, since the lowest states are too close to rank with confidence. DFT often gives a metal weak moments, outside its 4f shells, that the real one lacks, so this one's may not be real. In the real crystal, ordered 4f spins can induce such weak moments, and set their order."]}, "run_times": {"this_property": ["The learned potential PET-OMat, first guess at the structure, which DFT may not use (6 atoms): 9 s on 4 vCPUs (AMD EPYC).", "The learned potential PET-OMat, screening and relaxations of candidate slabs, 3 runs (at most 96 atoms): from 26 s (1 face) to 1.7 min (12 faces) on 16 vCPUs (AMD EPYC), summing to 2.7 min.", "Our DFT code, r²SCAN relaxation in a fixed cell, 5 runs (spin-polarised, cell with vacuum): from 32 s (12 atoms, 81 k-points, 4 steps) to 13 min (36 atoms, 27 k-points, 6 steps) on 16 vCPUs (Intel Xeon), summing to 26 min.", "Our DFT code, r²SCAN single point, 2 runs: 61 s (12 atoms, 169 k-points, cell with vacuum) and 81 s (6 atoms, 1,352 k-points) on 4 vCPUs (Intel Xeon).", "Our DFT code, r²SCAN single point, 15 runs (spin-polarised): from 73 s (6 atoms, 1,352 k-points) to 26 min (36 atoms, 52 k-points, cell with vacuum) on 16 vCPUs (Intel Xeon), summing to 1.8 h.", "Our DFT code, r²SCAN relaxation in a fixed cell (18 atoms, 45 k-points, spin-polarised, cell with vacuum, 5 steps): 26 min on 16 vCPUs (Intel Xeon).", "Our DFT code, r²SCAN relaxation in a fixed cell (36 atoms, 27 k-points, spin-polarised, cell with vacuum, 5 steps): 68 min on 32 vCPUs (Intel Xeon).", "Our DFT code, r²SCAN relaxation in a fixed cell, with its SCF unconverged (36 atoms, 27 k-points, spin-polarised, cell with vacuum): 19 min on 16 vCPUs (Intel Xeon).", "Together these used 85 vCPU-hours.", "These runs were for 6 cuts of its faces together."]}}